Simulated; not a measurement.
{"formula": "Y2NiS", "space_group": "Cmcm", "property": "electric field gradients and quadrupole couplings", "method": {"name": "r²SCAN", "program": "our DFT code", "known_error": "In our tests on 74 crystals, 83 quadrupole couplings of various elements lay typically 10% from the measured ones, and within 25% four times in five, though small ones can be far off."}, "notes": ["The gradients are for atoms at rest. Vzz is the tensor's principal value of largest size. A coupling is the size of eQVzz/h, for the isotope's tabulated quadrupole moment Q (Stone, IAEA, INDC(NDS)-0833, 2021). A site's number counts its element's sites in the structure's order.", "The gradient at Ni is less sure than the known error says. In our repeats of gradients over 0.3 × 10²¹ V/m² that passed our other checks, our DFT code's and VASP's sizes differed by over a quarter at 17 of 48 sites of Ni and 12 of 44 of Ir, against 4% of all others."], "caution": "Some of these results are doubtful; see the notes after them.", "structure": {"cell": {"a": 3.836, "b": 22.123, "c": 3.937}, "sites": [["Y", "4c", 0, 0.0665, 0.25], ["Y", "4c", 0, 0.3162, 0.25], ["Ni", "4c", 0, 0.4665, 0.25], ["S", "4c", 0, 0.1921, 0.25]], "relaxed_in": "r²SCAN", "starting_structure": "a calculated one from the Alexandria database"}, "values": {"sites": {"Y1": {"Vzz_1e21_V_per_m2": -1.64, "asymmetry": 0.55}, "Y2": {"Vzz_1e21_V_per_m2": -1.27, "asymmetry": 0.38}, "Ni": {"Vzz_1e21_V_per_m2": 3.81, "asymmetry": 0.26, "isotope": "61Ni", "quadrupole_coupling_size_MHz": 14.9, "highest_NQR_line_MHz": 7.54}, "S": {"Vzz_1e21_V_per_m2": -0.55, "asymmetry": 0.54, "Vzz_axis": "along b (towards a neighbouring Y)", "isotope": "33S", "quadrupole_coupling_size_MHz": 0.922, "highest_NQR_line_MHz": 0.483}}}, "ground_state": {"method": "r²SCAN", "program": "our DFT code", "energy_above_hull_meV_per_atom": 11, "magnetic_order": "none"}, "notes_on_the_results": {"notes": ["By Löwdin's projections, S's p orbital along the axis of Vzz holds 1.58 electrons, and the two across it 1.57 each on average. These counts move charge from anions to cations, so they compare only between sites with like neighbours, and to about 0.03 electron. In our tests an imbalance of under 0.2 electron followed the gradient poorly.", "At Y1, Y2 and Ni, a coarser mesh of k-points may change the gradient by up to a quarter, or by 0.04 × 10²¹ V/m² where it is small."]}, "run_times": {"this_property": ["Our DFT code, r²SCAN single point with electric field gradients, 2 runs (8 atoms): 17 s (1,280 k-points) and 24 s (2,700 k-points) on 16 vCPUs (AMD EPYC).", "Our DFT code, r²SCAN single point (8 atoms, 640 k-points): 27 s on 4 vCPUs (AMD EPYC).", "Together these used 13 vCPU-minutes."]}}